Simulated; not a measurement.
{"formula": "Sc2RuSn", "space_group": "P4/mmm", "property": "Mössbauer parameters", "of": {"nucleus": "119Sn"}, "method": {"name": "r²SCAN", "program": "dft", "known_error": "In our tests its isomer shifts missed 27 measured ones by 0.12 mm/s on average, and its splittings were typically a quarter off, and too large for tin(II)."}, "notes": ["The parameters are for atoms at rest. Velocities are for the γ ray of 23.87 keV. The splitting has the sign of eQVzz, for the excited level's tabulated quadrupole moment Q of −132 mb (Stone, IAEA, INDC(NDS)-0833, 2021).", "The isomer shift is against CaSnO₃ or SnO₂, from the density at the nucleus by a straight line that is fitted to the measured shifts of 27 sites. How well it ranks similar crystals hasn't been tested.", "Spin–orbit coupling is left out, which can move the gradients at and beside Sn. In our tests it moved some heavy elements' by next to nothing, and Bi's in Bi₂Se₃ by over half."], "values": {"sites": {"Sn": {"isomer_shift_mm_per_s": 2.04, "quadrupole_splitting_mm_per_s": 1.07, "Vzz_1e21_V_per_m2": -13.0, "asymmetry": 0, "Vzz_axis": "along c"}}}, "structure": {"cell": {"a": 3.227, "c": 7.58}, "sites": [["Sc", "2g", 0, 0, 0.2034], ["Ru", "1c", 0.5, 0.5, 0], ["Sn", "1d", 0.5, 0.5, 0.5]], "relaxed_in": "r²SCAN", "starting_structure": "a calculated one from the Alexandria database"}, "ground_state": {"method": "r²SCAN", "program": "dft", "energy_above_hull_meV_per_atom": 34, "magnetic_order": "none"}, "notes_on_the_results": {"notes": ["By Löwdin's projections, Sn's valence shell holds 1.48 s and 3.07 p electrons, of which the p orbital along the axis of Vzz holds 1.19 electrons, and the two across it 0.94 each on average. These counts move charge from anions to cations, so they compare only between sites with like neighbours, and to about 0.03 electron. In our tests such counts followed large changes of a gradient, but not always those of about 10%. In a few test crystals an s electron was worth about +3.6 mm/s of shift, and a p electron −0.4."]}, "run_times": {"this_property": ["r²SCAN single point with electric field gradients (4 atoms, 12,500 k-points): 15 s on 16 vCPUs (AMD EPYC).", "r²SCAN single point with electric field gradients (4 atoms, 5,054 k-points): 21 s on 4 vCPUs (AMD EPYC).", "r²SCAN single point (4 atoms, 2,700 k-points): 21 s on 4 vCPUs (AMD EPYC).", "Together these used 6.8 vCPU-minutes."]}}